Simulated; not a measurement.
{"formula": "LaMg", "space_group": "Pm-3m", "property": "relaxed structure and ground state", "method": {"name": "PBE0", "program": "dft", "in_general": "The crystal is relaxed with density functional theory in a plane-wave PAW code, using PBE0, a hybrid functional with a quarter of exact exchange, with spin. DFT starts from a learned potential's guess (PET-MAD or PET-OMat) where that lies near the starting structure, and from the starting structure too where the guess goes far. A few collinear magnetic orders are tried wherever a moment survives, and the relaxation keeps the starting symmetry unless such an order lowers it. All this is at 0 K, for perfectly ordered crystals, without zero-point energy, spin–orbit coupling, a Hubbard U or long-range dispersion forces. Here r²SCAN relaxes each crystal first and searches its magnetic orders. PBE0 then relaxes it again on a coarser k-mesh, and its energy is corrected to the usual mesh by the change that r²SCAN shows between the two. In HSE06, where we tested it, that leaves an error of about 2 meV per atom in an insulator, and up to 20 in a metal. Where both functionals give a crystal no moments and a gap of over 0.15 eV, and r²SCAN shows that the coarser mesh displaces its structure, that is corrected in the same way."}, "notes": ["PBE0 began from r²SCAN's result, and ran on a coarser k-mesh. Its energy is corrected to the usual mesh by the change that r²SCAN shows between the two, which in a metal leaves it uncertain by 5 to 20 meV per atom."], "values": {"volume_Å3_per_atom": 31.51, "density_g_per_cm3": 4.3, "formation_energy_eV_per_atom": -0.181, "band_gap_eV": 0.0, "magnetic_order": "none"}, "structure": {"cell": {"a": 3.98}, "sites": [["La", "1a", 0, 0, 0], ["Mg", "1b", 0.5, 0.5, 0.5]], "relaxed_in": "PBE0", "starting_structure": "a measured one from the Crystallography Open Database", "before_relaxation": {"space_group": "Pm-3m", "cell": {"a": 3.97}, "sites": [["La", "1a", 0, 0, 0], ["Mg", "1b", 0.5, 0.5, 0.5]]}}, "measured": ["Measured at an unlisted temperature: a = 3.970 Å (Iandelli and Palenzona, Journal of the Less-Common Metals 9, 1, 1965; COD 1523871). The relaxed volume is 0.8% larger."], "notes_on_the_results": {"notes": ["Relaxed LaMg: space group Pm-3m, 2 atoms in the primitive cell, 31.51 Å³ per atom, 4.30 g/cm³", "Neighbours: La has 8 Mg at 3.45 Å and 6 La at 3.98 Å. Mg has 8 La at 3.45 Å [cube]. The shortest Mg–Mg distance is 3.98 Å.", "Formation energy: −0.181 eV per atom, from double hcp La (space group P6_3/mmc) and hcp Mg (space group P6_3/mmc).", "Magnetism: no moments. No lower state with moments came from a search in r²SCAN.", "r²SCAN had relaxed the crystal to 31.51 Å³ per atom.", "Band gap (PBE0): none, so it is a metal."]}, "run_times": {"this_calculation": ["r²SCAN single point, 10 runs: from 3 s (2 atoms, 864 k-points, spin-polarised, light settings) to 11 s (4 atoms, 432 k-points, spin-polarised, light settings) on 4 vCPUs, summing to 55 s.", "r²SCAN relaxation, 2 runs (2 atoms): 6 s (1,458 k-points, 4 steps) and 8 s (3,456 k-points, 3 steps) on 4 vCPUs (Intel Xeon).", "PBE0 relaxation (2 atoms, 686 k-points, 2 steps): 43 s on 16 vCPUs (AMD EPYC).", "Together these used 16 vCPU-minutes."]}}